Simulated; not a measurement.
{"formula": "Rb2N3", "space_group": "Fdd2", "property": "one free layer's structure and bands, and the energy to peel it off the crystal", "method": {"name": "r²SCAN+rVV10", "program": "dft", "known_error": "In our tests its exfoliation energies lay within the wide scatter of measurements for three crystals and 35% under the one measurement for a fourth, and of gapless layers only graphene has been compared, whose work function it put 0.3 eV too low."}, "notes": ["The layer's values leave out spin–orbit coupling.", "The layer was relaxed with about 14 Å of vacuum between its images, keeping its symmetry, and wasn't tested for distortions or unstable vibrations. Its cell is converged to about 0.3% by its stress, with any steps made between relaxations in fixed cells.", "The space group and the ground state are the bulk crystal's, as are the sizes of the errors in the later notes, though their warnings about the method hold for the layer too.", "The remaining notes are on the crystal's structure and ground state.", "r²SCAN makes azides too stable beside N₂. So an azide can seem stable though the real one would release energy by giving off N₂."], "caution": "Some of these results are doubtful; see the notes after them.", "structure": {"free_layer": {"layer_group_in_its_standard_setting": "c2/m11", "cell": {"a": 4.529, "b": 5.645, "gamma": 113.65}, "columns": ["element", "x", "y", "height_Å"], "atoms": [["Rb", 0.1991, 0.3981, -1.951], ["Rb", 0.8009, 0.6019, 1.951], ["N", 0.6113, 0.2225, -0.251], ["N", 0.5, 0.0, 0.0], ["N", 0.3887, 0.7775, 0.251]], "relaxed_in": "r²SCAN+rVV10"}, "bulk_crystal": {"cell": {"a": 10.602, "b": 32.428, "c": 4.482}, "sites": [["Rb", "16b", 0.05, 0.1905, 0], ["N", "8a", 0, 0, 0.2499], ["N", "16b", 0.1089, 0.493, 0.7499]], "relaxed_in": "r²SCAN+rVV10", "starting_structure": "a calculated one from the Alexandria database"}}, "values": {"exfoliation_energy_meV_per_Å2": 18.8, "exfoliation_energy_meV_per_atom": 89, "layer_band_gap_eV": 0.0, "layer_states_at_fermi_level_per_eV_per_atom": 0.35, "layer_work_function_eV": 2.57, "layer_magnetic_order": "none", "layer_thickness_between_outermost_nuclei_Å": 3.9, "layer_strain_when_freed_percent": {"least": -2.5, "greatest": 1.0}, "layer_spacing_in_the_crystal_Å": 8.11, "shortest_contact_between_layers_Å": 5.13}, "ground_state": {"method": "r²SCAN+rVV10", "program": "dft", "energy_above_hull_meV_per_atom": 97, "magnetic_order": "none"}, "notes_on_the_results": {"notes": ["Those differ slightly, which adds to the error of any difference between the runs, and can by itself fail a check.", "The shortest contact between the crystal's layers is Rb–Rb, which may be partly a chemical bond, unlike those in the van der Waals crystals of our tests."]}, "run_times": {"this_property": ["r²SCAN+rVV10 single point, 5 runs (10 atoms, 676 k-points): 32 to 83 s each on 16 vCPUs (Intel Xeon), summing to 5.3 min.", "r²SCAN+rVV10 single point, 2 runs (5 atoms, cell with vacuum): 60 s (144 k-points) and 80 s (169 k-points) on 4 vCPUs (Intel Xeon).", "r²SCAN+rVV10 relaxation in a fixed cell, 5 runs (5 atoms, 169 k-points, cell with vacuum): from 32 s (3 steps) to 55 s (4 steps) on 16 vCPUs (Intel Xeon), summing to 3.7 min.", "r²SCAN+rVV10 single point with band energies (5 atoms, 144 k-points, bands at 173 k-points, cell with vacuum): 29 s on 16 vCPUs (Intel Xeon).", "Together these used 2.7 vCPU-hours."]}}